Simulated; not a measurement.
{"formula": "SrAgScS3", "space_group": "P2_1/m", "property": "large polarons", "method": {"name": "r²SCAN, by Fröhlich's model and Feynman's solution of it, from the band masses, the Born charges and the vibrations at Γ", "program": "dft", "known_error": "In our tests on six simple semiconductors and halides, the electrons' coupling lay within 20% of the value that follows from measurements in five (listed by Devreese, arXiv:cond-mat/0004497) and was half of it in CuCl (whose measured phonon we took from memory), and holes, edges of d or f bands and compounds of Pb, Bi or Po weren't tested."}, "notes": ["Masses are in electron masses, at the polar phonons' energy from each band edge, and α is the Fröhlich coupling. The model leaves out short-range forces, which can trap a carrier whatever its α.", "Here k is in the reciprocal vectors of the cell that is given.", "The remaining notes are on the crystal's structure and ground state.", "r²SCAN puts Cu's and Ag's filled d levels too high, so such a compound's gap is typically 0.6 to 1.1 eV too narrow, and can close."], "caution": "Some of these results are doubtful; see the notes after them.", "values": {"electron_frohlich_coupling": 1.58, "electron_polaron_binding_meV": 57, "electron_polaron_mass_m_e": 0.8, "hole_frohlich_coupling": 1.97, "hole_polaron_binding_meV": 70, "hole_polaron_mass_m_e": 1.3, "mean_longitudinal_polar_phonon_meV": 35}, "structure": {"cell": {"a": 7.842, "b": 3.927, "c": 8.855, "beta": 106.18}, "sites": [["Ag", "2e", 0.1014, 0.25, 0.091], ["Sr", "2e", 0.2164, 0.25, 0.7491], ["Sc", "2e", 0.6764, 0.25, 0.6573], ["S", "2e", 0.1045, 0.25, 0.3717], ["S", "2e", 0.5519, 0.25, 0.3556], ["S", "2e", 0.7226, 0.25, 0.9664]], "relaxed_in": "r²SCAN", "starting_structure": "a calculated one from the Alexandria database"}, "ground_state": {"method": "r²SCAN", "program": "dft", "energy_above_hull_meV_per_atom": 45, "magnetic_order": "none"}, "notes_on_the_results": {"notes": ["ε∞ is 6.38 and ε₀ is 17.7, and 1/ε∞ − 1/ε₀, as a mean over directions, is 0.0994. The longitudinal polar modes that screen most lie between 24 and 42 meV.", "Electrons, at the zone-boundary point k = (0, 0, 0.5): the conductivity mass is 0.57, and α uses ⟨√m⟩² = 0.64. Summed over the polar modes, α is 1.58, and with a mean phonon of 35 meV the length √(ħ/2mω) is 13.1 Å. The polaron is bound by 56.5 meV, and its mass is 0.80. With the band's anisotropy, the coupling is taken to add to the polaron's mass as α = 1.80 would in a round band. By direction and band, the masses run from about 0.42 to 2.0 or more, so one mass stands for them only roughly.", "Holes, at Γ: the conductivity mass is 0.73, and α uses ⟨√m⟩² = 0.97. Summed over the polar modes, α is 1.97, and with a mean phonon of 35 meV the length √(ħ/2mω) is 10.6 Å. The polaron is bound by 69.8 meV, and its mass is 1.3. With the band's anisotropy, the coupling is taken to add to the polaron's mass as α = 2.66 would in a round band. By direction and band, the masses run from about 0.31 to 3.5 or more, so one mass stands for them only roughly.", "With so narrow a calculated gap, ε∞ and a light band's mass can be far off, and the polarons' values with them."]}, "run_times": {"this_property": ["r²SCAN DFPT Γ-point phonons, permittivity and Born charges with their ground state (12 atoms, 80 k-points, further k-points of its own for the field's response): 98 s on 16 vCPUs (Intel Xeon).", "r²SCAN single point with band energies, 2 runs (12 atoms, 36 k-points, bands at 105 k-points): 11 to 12 s each on 16 vCPUs (Intel Xeon).", "Together these used 32 vCPU-minutes."]}}